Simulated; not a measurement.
{"kind": "a ferroelectric domain wall in a random alloy", "material": "LiNb₀.₆₃₆Ta₀.₃₆₄O₃", "phase": "the lithium niobate structure (R3c, on hexagonal axes), whose non-polar parent is R-3c", "condition": "on its own relaxed lattice", "wall": "180° wall on (11-20), the Y wall", "method": "Plane-wave PAW DFT at 0 K, with no applied field and no zero-point energy, in the DFT code, whose builds are named with the runs below. The main method is r²SCAN+rVV10, on whose forces the structures were relaxed. The periodic cell has 220 sites and two walls, and is 28 Å long. It holds one random arrangement (number 1), with the guests spread evenly over the planes, and its lattice is the single domain's, relaxed in the host's shape. The wall's energy is the mean of four walls, from two cells in which the domains have changed places, so that the alloy's local preference for either domain cancels. One wall was then put at four places, 2.6 Å apart, which climbing elastic bands join. The learned potential PET-MAD proposed starts and steps. It relaxed 6 shaken copies of each single domain, 11 of each place of the wall and several starting paths for each band, and DFT tried the lowest. A copy of a single domain in which a row had reversed wasn't counted, though in a rich alloy one can be lower. The values in r²SCAN, PBEsol, LDA and HSE06 are single points on the main method's structures, stretched as each one's lattice of the pure host is, which tend to agree better than separate relaxations would. A step has separate humps for Li's and Nb's crossings, and the LDA's higher one can differ from the main method's, so no barrier is given in the LDA. In a rich alloy the pure host's stretch leaves the other methods under stress. The DFT code's energies are on a shifted 2×2×1 k-mesh, at a cutoff of 540 eV (510 in HSE06). Its search for lower electronic states was on for each of those points, which were closed shells, without spin.", "numerical_checks": "One arrangement in a small cell is only a sample. Along one series of AlScN the wall's energy strayed from a smooth trend by up to about 20%. Barriers hold only for the cell that is named, since in AlN eight lone defects' effects on one changed by 100% of their mean size, on average, in a cell of twice the area.", "series": ["The 180° wall on (11-20), the Y wall, in LiNbO₃ alloyed with Ta, in arrangement 1, changing the share of its Nb that is replaced", "The 180° wall on (11-20), the Y wall, in LiNbO₃ with about 38% of its Nb replaced, in arrangement 1, changing the guests"], "lab_check": "No measured barrier or binding energy was found, nor any directly measured wall energy, so those are unchecked. The main method met all three marks on walls' structure, which were set beforehand. Across LiNbO₃'s Y wall Nb's shift changes by 55.5 pm, against an imaged 55 (1% more), and goes from −90% to +90% in 4.8 Å, against 2.6 to 5.2 (arXiv:1807.06525). The Y wall is 11% lower than the X wall, and is the one that real domains favour (as quoted in arXiv:1611.02059).", "wall_energy_mJ_per_m2": {"r²SCAN+rVV10": 136, "r²SCAN": 135, "PBEsol": 111, "LDA": 98, "HSE06": 134}, "mean_barrier_of_the_three_steps_in_both_directions_mJ_per_m2": {"r²SCAN+rVV10": 32, "r²SCAN": 30, "PBEsol": 26, "HSE06": 28}, "agreement": "The methods agree on the sign of the wall's energy, and span 28% of the largest value. The methods agree on the sign of the mean barrier to one step of the wall, and span 19% of the largest value.", "frame": "The wall lies in the xy plane, with the domain A above it and B below, and a step moves it upwards, so that B grows. From the non-polar parent, A's cations are shifted against its anions towards +x, and B's towards −x, and at a 90° wall both towards +z as well. A row is a line of atoms along x.", "steps": [{"band": 1, "cations_in_the_rows_that_reverse": {"Li": 4, "Nb": 2, "Ta": 2}, "barrier_upwards_and_downwards_eV": {"r²SCAN+rVV10": [0.141, 0.174], "r²SCAN": [0.128, 0.162], "PBEsol": [0.115, 0.142], "HSE06": [0.11, 0.148]}}, {"band": 2, "cations_in_the_rows_that_reverse": {"Li": 4, "Nb": 2, "Ta": 2}, "barrier_upwards_and_downwards_eV": {"r²SCAN+rVV10": [0.167, 0.154], "r²SCAN": [0.153, 0.141], "PBEsol": [0.139, 0.129], "HSE06": [0.139, 0.126]}}, {"band": 3, "cations_in_the_rows_that_reverse": {"Li": 4, "Nb": 3, "Ta": 1}, "barrier_upwards_and_downwards_eV": {"r²SCAN+rVV10": [0.177, 0.168], "r²SCAN": [0.173, 0.164], "PBEsol": [0.142, 0.137], "HSE06": [0.17, 0.161]}}], "in_r²SCAN+rVV10": {"lattice_Å": {"a": 5.116, "c": 13.81}, "shift_between_the_domains_as_a_share_of_the_pure_host's": 0.932, "wall's_area_in_the_cell_Å2": 81.6, "pure_host's_wall_energy_mJ_per_m2": 174, "bonds_and_charges": {"about": "An ion's neighbours are the counter-ions within 1.27 times the mean of its three shortest bonds.", "in_a_single_domain": {"O": {"least_and_most_Bader_charge": [-1.32, -1.25]}, "Li": {"ions_by_number_of_neighbours": {"6": 44}, "shortest_mean_longest_bond_Å": [2.009, 2.135, 2.278], "least_and_most_Bader_charge": [0.9, 0.9]}, "Nb": {"ions_by_number_of_neighbours": {"6": 28}, "shortest_mean_longest_bond_Å": [1.872, 2.0, 2.135], "least_and_most_Bader_charge": [2.87, 2.89]}, "Ta": {"ions_by_number_of_neighbours": {"6": 16}, "shortest_mean_longest_bond_Å": [1.89, 1.994, 2.103], "least_and_most_Bader_charge": [3.02, 3.04]}}, "within_2.9_Å_of_the_walls": {"O": {"least_and_most_Bader_charge": [-1.35, -1.23]}, "Li": {"ions_by_number_of_neighbours": {"6": 16}, "shortest_mean_longest_bond_Å": [1.979, 2.151, 2.433], "least_and_most_Bader_charge": [0.9, 0.9]}, "Nb": {"ions_by_number_of_neighbours": {"6": 9}, "shortest_mean_longest_bond_Å": [1.888, 1.99, 2.099], "least_and_most_Bader_charge": [2.9, 2.91]}, "Ta": {"ions_by_number_of_neighbours": {"6": 7}, "shortest_mean_longest_bond_Å": [1.898, 1.986, 2.078], "least_and_most_Bader_charge": [3.05, 3.05]}}}}, "gap_on_the_k-mesh,_which_misses_Γ,_in_a_single_domain_and_with_the_walls_eV": {"r²SCAN+rVV10": [4.08, 3.68], "HSE06": [5.09, 4.68]}, "structure_in_r²SCAN+rVV10": {"about": "The atoms within 2.9 Å of the plane where the domains were joined, in Å.", "cell": [[9.206, 2.954, 0.0], [-9.206, 5.907, 0.0], [4.597, 1.481, 28.12]], "atoms": ["O -1.236 5.680 -2.823", "O 3.370 2.717 -2.828", "O -3.544 7.173 -2.273", "O 1.035 7.509 -2.212", "O 1.066 4.222 -2.272", "O 5.643 4.555 -2.212", "O -3.552 4.316 -1.944", "O 1.043 1.362 -1.948", "Li -6.548 5.861 -1.309", "Li 0.419 5.854 -1.319", "Nb -0.301 -0.055 -1.261", "Ta -2.578 5.824 -1.289", "Li -1.967 2.912 -1.296", "Li 5.012 2.900 -1.316", "Nb -4.909 2.899 -1.257", "Ta 2.043 2.860 -1.313", "O -1.272 7.286 -0.639", "O 3.339 4.330 -0.640", "O -1.364 4.549 -0.300", "O -5.975 4.219 -0.341", "O 3.230 1.593 -0.301", "O -1.368 1.267 -0.343", "O -8.251 5.657 0.300", "O -3.643 5.995 0.332", "O -3.642 2.705 0.296", "O 0.965 3.049 0.324", "O 0.860 5.882 0.637", "O 5.458 2.922 0.634", "Li -0.810 7.300 1.309", "Li -3.089 4.341 1.299", "Nb 4.489 1.412 1.270", "Ta 2.167 7.329 1.292", "Li 3.799 4.344 1.319", "Li 1.556 1.394 1.283", "Ta -0.114 4.350 1.250", "Nb 6.784 4.377 1.294", "O -6.054 5.883 1.941", "O -1.438 2.933 1.938", "O 3.142 5.988 2.262", "O -1.431 5.635 2.212", "O 7.740 3.035 2.258", "O 3.165 2.688 2.216", "O 0.836 7.475 2.829", "O 5.440 4.526 2.831"]}, "run_times": ["r²SCAN+rVV10 relaxation of the unit cell, with starts or steps proposed by the learned potential PET-MAD, and its Berry phases (10 atoms): 77 s on 8 vCPUs (AMD EPYC).", "r²SCAN+rVV10 relaxations and elastic bands of a clean wall in the DFT code, with starts or steps proposed by the learned potential PET-MAD (110 atoms): 1,343 s on 8 vCPUs (AMD EPYC).", "r²SCAN+rVV10 single points, with a search for lower electronic states, 2 runs (110 to 220 atoms): 279 to 1,839 s each on 16 vCPUs (AMD EPYC).", "r²SCAN+rVV10 relaxations of the alloy's two single domains, in the DFT code, with starts or steps proposed by the learned potential PET-MAD (220 atoms): 1,374 s on 16 vCPUs (Intel Xeon).", "r²SCAN+rVV10 relaxations of the alloy with the wall at one place, in the DFT code, with starts or steps proposed by the learned potential PET-MAD, 5 runs (220 atoms): 299 to 711 s each on 16 vCPUs (AMD EPYC, Intel Xeon).", "r²SCAN+rVV10 elastic bands of one step of the wall, in the DFT code, with starts or steps proposed by the learned potential PET-MAD, 3 runs (220 atoms): 1,524 to 2,854 s each on 16 vCPUs (AMD EPYC, Intel Xeon).", "r²SCAN relaxation of the unit cell, with starts or steps proposed by the learned potential PET-MAD, and its Berry phases (10 atoms): 94 s on 8 vCPUs (AMD EPYC).", "r²SCAN single points, with a search for lower electronic states (220 atoms): 2,724 s on 16 vCPUs (Intel Xeon 6975P-C).", "PBEsol relaxation of the unit cell, with starts or steps proposed by the learned potential PET-MAD, and its Berry phases (10 atoms): 50 s on 8 vCPUs (AMD EPYC).", "PBEsol single points, with a search for lower electronic states (220 atoms): 361 s on 16 vCPUs (AMD EPYC 9R45).", "LDA relaxation of the unit cell, with starts or steps proposed by the learned potential PET-MAD, and its Berry phases (10 atoms): 43 s on 8 vCPUs (AMD EPYC).", "LDA single points, with a search for lower electronic states (220 atoms): 1,198 s on 16 vCPUs (Intel Xeon).", "HSE06 relaxation of the unit cell, with starts or steps proposed by the learned potential PET-MAD (10 atoms): 138 s on 8 vCPUs (AMD EPYC).", "HSE06 single points, with a search for lower electronic states (220 atoms): 205 s on one H100."]}